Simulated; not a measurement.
{"formula": "Ti2MnIr", "space_group": "P4/mmm", "property": "orbital make-up of the electronic states", "method": {"name": "r²SCAN, with Löwdin's projections of the states", "program": "our DFT code", "known_error": "In our tests on 61 crystals, our DFT code and VASP agreed within 0.05 eV on a centre and 1 point on a share nine times in ten, but another choice of orbitals often changes a share by 10 to 60% of itself, and typically moves a centre by 0.1 eV, or by 0.3 for an early metal's d and 0.7 for a metal's p."}, "notes": ["Our DFT code projects the states on free atoms' orbitals, made orthogonal by Löwdin's method, and our own script averages over energy, so counts and shares are approximate.", "A shell's centre is the mean energy of the middle 80% of its filled states, over all its element's atoms, and its marks are the means around their 10% and 90% points. Its count includes its share of the bonds, so a formally empty shell has one too.", "Energies are from the Fermi level, and states are counted down to −12 eV, or −17 for Ti 3d. A shell may have gaps between its marks, so its centre is a mean and needn't be a level. Weight in a distant band can pull a mark far out, and the centre too.", "Densities of states are of both spins, and are converged to about 5%, except beside narrow peaks and in dips. Those at the Fermi level are averaged over about 0.1 eV, so beside a steep edge they take in its tail.", "The rest of the states lies in shells that aren't named, such as most elements' outer s, or in no orbital, as between the atoms. Most metals' empty p shells aren't projected on, so their neighbours' counts and shares take in part of that weight.", "These states are calculated without spin–orbit coupling, which would split Ir 5d."], "structure": {"cell": {"a": 3.015, "c": 6.091}, "sites": [["Ti", "2g", 0, 0, 0.2338], ["Mn", "1c", 0.5, 0.5, 0], ["Ir", "1d", 0.5, 0.5, 0.5]], "relaxed_in": "r²SCAN", "starting_structure": "a calculated one from the Open Quantum Materials Database"}, "values": {"filled_shells": {"Ti 3d": {"electrons_per_atom": 2.9, "centre_eV": -2.5, "lower_mark_eV": -4.9, "upper_mark_eV": -1.0}, "Mn 3d": {"electrons_per_atom": 6.0, "centre_eV": -1.64, "lower_mark_eV": -3.1, "upper_mark_eV": -0.8}, "Ir 5d": {"electrons_per_atom": 8.0, "centre_eV": -3.89, "lower_mark_eV": -5.3, "upper_mark_eV": -2.0}}, "states_at_the_fermi_level_per_eV_per_atom": 0.16, "mean_states_per_eV_per_atom_in_ranges_from_the_fermi_level": {"−1.5 to 0 eV": 0.88, "−0.3 to 0 eV": 0.12, "0 to 0.3 eV": 0.23, "0 to 1.5 eV": 1.11}, "shares_at_the_fermi_level_percent": {"Ti 3d": 46, "Mn 3d": 16, "Ir 5d": 11, "the rest": 27}, "states_at_the_fermi_level_per_eV_per_atom_of_its_element": {"Ti 3d": 0.14, "Mn 3d": 0.099, "Ir 5d": 0.07}}, "ground_state": {"method": "r²SCAN", "program": "our DFT code", "energy_above_hull_meV_per_atom": 15, "magnetic_order": "none"}, "notes_on_the_results": {"notes": ["Within 1.5 eV of the Fermi level the density of states, per eV and atom and averaged over about 0.1 eV, is highest (2.31) at the upper end of that range. Within 1.5 eV of the Fermi level it is lowest (0.11) at −0.10 eV.", "The remaining notes are on the crystal's structure and ground state.", "The crystal lies 15 meV per atom above another structure of this formula, one from the Materials Project in space group Fm-3m."]}, "run_times": {"this_property": ["Our DFT code, r²SCAN single point with density of states (4 atoms, 864 k-points, 5,324-point k-mesh for the density of states): 22 s on 4 vCPUs (AMD EPYC)."]}}